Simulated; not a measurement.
{"formula": "La2Se2S", "space_group": "Cmc2_1", "property": "infrared spectrum", "method": {"name": "r²SCAN+rVV10, from the harmonic vibrations at Γ and the Born charges, with the response to a field in r²SCAN", "program": "dft", "known_error": "In our tests of r²SCAN on 200 measured infrared and Raman lines of 41 crystals, half of the frequencies were within 1.6% and nine in ten within 7%, soft ones worst, but no intensity was compared with a measurement."}, "notes": ["By symmetry, the optical modes are 5A2, seen in Raman spectra alone; and 9A1 + 4B1 + 9B2, seen in both Raman and infrared spectra.", "Only a few kinds of bond are examined in naming a mode's motion, so it may also stretch others.", "The lines are at their harmonic, transverse frequencies. Stability away from Γ wasn't calculated. Intensities are areas, averaged over directions and for a mole of the formula as it's written. A relative one has the largest as 100, and is null where symmetry forbids the line. Brackets give the direction of the field that is absorbed. Only the main shares of the kinetic energy are given.", "The remaining notes are on the crystal's structure and ground state.", "The gap in r²SCAN+rVV10 is typically 20 to 30% too narrow, by our tests."], "values": {"infrared_active_lines": 22, "strongest_line_cm-1": 156, "its_intensity_km_per_mol": 371, "total_intensity_km_per_mol": 1980, "highest_polar_longitudinal_frequency_cm-1": 310, "lines": [{"frequency_cm-1": 68, "symmetry": "B1 (∥ a)", "relative_intensity": 3, "raman_active": true, "kinetic_energy": "La 67%, Se 32%"}, {"frequency_cm-1": 70, "symmetry": "A2", "relative_intensity": null, "raman_active": true, "kinetic_energy": "La 62%, Se 31%"}, {"frequency_cm-1": 72, "symmetry": "A1 (∥ c)", "relative_intensity": 15, "raman_active": true, "kinetic_energy": "La 70%, Se 21%"}, {"frequency_cm-1": 74, "symmetry": "A1 (∥ c)", "relative_intensity": 10, "raman_active": true, "kinetic_energy": "Se 51%, La 48%"}, {"frequency_cm-1": 76, "symmetry": "B2 (∥ b)", "relative_intensity": 0, "raman_active": true, "kinetic_energy": "La 72%, Se 27%"}, {"frequency_cm-1": 79, "symmetry": "B2 (∥ b)", "relative_intensity": 4, "raman_active": true, "kinetic_energy": "Se 69%, La 23%"}, {"frequency_cm-1": 92, "symmetry": "A1 (∥ c)", "relative_intensity": 7, "raman_active": true, "kinetic_energy": "Se 52%, La 47%"}, {"frequency_cm-1": 92, "symmetry": "A2", "relative_intensity": null, "raman_active": true, "kinetic_energy": "La 96%"}, {"frequency_cm-1": 113, "symmetry": "A2", "relative_intensity": null, "raman_active": true, "kinetic_energy": "Se 66%, La 30%", "motion": "stretches La–Se"}, {"frequency_cm-1": 118, "symmetry": "B1 (∥ a)", "relative_intensity": 13, "raman_active": true, "kinetic_energy": "Se 65%, La 30%", "motion": "stretches La–Se"}, {"frequency_cm-1": 120, "symmetry": "A1 (∥ c)", "relative_intensity": 2, "raman_active": true, "kinetic_energy": "La 88%"}, {"frequency_cm-1": 121, "symmetry": "B2 (∥ b)", "relative_intensity": 33, "raman_active": true, "kinetic_energy": "La 73%, Se 26%"}, {"frequency_cm-1": 130, "symmetry": "A1 (∥ c)", "relative_intensity": 0, "raman_active": true, "kinetic_energy": "Se 77%, La 19%", "motion": "stretches La–Se"}, {"frequency_cm-1": 140, "symmetry": "A2", "relative_intensity": null, "raman_active": true, "kinetic_energy": "Se 100%", "motion": "stretches La–Se"}, {"frequency_cm-1": 145, "symmetry": "B2 (∥ b)", "relative_intensity": 71, "raman_active": true, "kinetic_energy": "Se 64%, La 36%", "motion": "stretches La–Se"}, {"frequency_cm-1": 153, "symmetry": "A1 (∥ c)", "relative_intensity": 46, "raman_active": true, "kinetic_energy": "Se 66%, La 32%", "motion": "stretches La–Se"}, {"frequency_cm-1": 154, "symmetry": "B2 (∥ b)", "relative_intensity": 12, "raman_active": true, "kinetic_energy": "La 51%, Se 36%", "motion": "stretches La–Se"}, {"frequency_cm-1": 156, "symmetry": "B1 (∥ a)", "relative_intensity": 100, "raman_active": true, "kinetic_energy": "Se 66%, La 33%", "motion": "stretches La–Se"}, {"frequency_cm-1": 157, "symmetry": "B2 (∥ b)", "relative_intensity": 19, "raman_active": true, "kinetic_energy": "La 72%, Se 17%"}, {"frequency_cm-1": 169, "symmetry": "A1 (∥ c)", "relative_intensity": 1, "raman_active": true, "kinetic_energy": "Se 81%, La 18%", "motion": "stretches La–Se"}, {"frequency_cm-1": 173, "symmetry": "B2 (∥ b)", "relative_intensity": 0, "raman_active": true, "kinetic_energy": "Se 78%, S 20%"}, {"frequency_cm-1": 184, "symmetry": "A1 (∥ c)", "relative_intensity": 28, "raman_active": true, "kinetic_energy": "S 86%", "motion": "stretches La–S"}, {"frequency_cm-1": 205, "symmetry": "B2 (∥ b)", "relative_intensity": 5, "raman_active": true, "kinetic_energy": "Se 48%, S 44%"}, {"frequency_cm-1": 237, "symmetry": "A2", "relative_intensity": null, "raman_active": true, "kinetic_energy": "S 89%", "motion": "stretches La–S"}, {"frequency_cm-1": 238, "symmetry": "B1 (∥ a)", "relative_intensity": 70, "raman_active": true, "kinetic_energy": "S 87%", "motion": "stretches La–S"}, {"frequency_cm-1": 278, "symmetry": "B2 (∥ b)", "relative_intensity": 44, "raman_active": true, "kinetic_energy": "S 94%", "motion": "stretches La–S"}, {"frequency_cm-1": 288, "symmetry": "A1 (∥ c)", "relative_intensity": 49, "raman_active": true, "kinetic_energy": "S 86%", "motion": "stretches La–S"}]}, "structure": {"cell": {"a": 4.279, "b": 17.675, "c": 7.38}, "sites": [["La", "4a", 0, 0.0532, 0], ["La", "4a", 0, 0.3154, 0.029], ["Se", "4a", 0, 0.3082, 0.4695], ["Se", "4a", 0, 0.4671, 0.2047], ["S", "4a", 0, 0.1095, 0.3643]], "relaxed_in": "r²SCAN+rVV10", "starting_structure": "a calculated one from the Alexandria database"}, "ground_state": {"method": "r²SCAN+rVV10", "program": "dft", "energy_above_hull_meV_per_atom": 80, "magnetic_order": "none"}, "notes_on_the_results": {"notes": ["The Born charges, as means over directions and each element's atoms, are 4.07 for La, −2.69 for Se and −2.77 for S. A line's dipole needn't follow from the mean Born charges, since their principal values run from −3.22 to −2.12 for Se and from −3.41 to −2.15 for S."]}, "run_times": {"this_property": ["r²SCAN+rVV10 finite-difference Γ-point phonons with their ground state (10 atoms, 120 k-points): 78 s on 16 vCPUs (AMD EPYC).", "r²SCAN DFPT permittivity and Born charges with their ground state (10 atoms, 120 k-points, further k-points of its own for the field's response): 27 s on 16 vCPUs (AMD EPYC).", "Together these used 28 vCPU-minutes."]}}